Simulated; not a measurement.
{"formula": "K2S2O7", "space_group": "C2/c", "property": "electric field gradients and quadrupole couplings", "method": {"name": "r²SCAN", "program": "dft", "known_error": "In our tests on 74 crystals, 83 quadrupole couplings of various elements lay typically 10% from the measured ones, and within 25% four times in five, though small ones can be far off."}, "notes": ["The gradients are for atoms at rest. Vzz is the tensor's principal value of largest size. A coupling is the size of eQVzz/h, for the isotope's tabulated quadrupole moment Q (Stone, IAEA, INDC(NDS)-0833, 2021). A site's number counts its element's sites in the structure's order.", "The remaining notes are on the crystal's structure and ground state.", "The gap in r²SCAN is typically 20 to 30% too narrow, by our tests."], "caution": "Some of these results are doubtful; see the notes after them.", "structure": {"cell": {"a": 12.314, "b": 7.306, "c": 7.285, "beta": 93.42}, "sites": [["K", "8f", 0.147, 0.148, 0.3564], ["S", "8f", 0.1026, 0.3189, 0.8604], ["O", "4e", 0, 0.5757, 0.25], ["O", "8f", 0.057, 0.2113, 0.0046], ["O", "8f", 0.1523, 0.2054, 0.7246], ["O", "8f", 0.1682, 0.473, 0.9229]], "relaxed_in": "r²SCAN", "starting_structure": "a measured one from the Crystallography Open Database"}, "values": {"sites": {"K": {"Vzz_1e21_V_per_m2": 1.29, "asymmetry": 0.88, "Vzz_axis": "at 67° to its shortest bond (to O)", "isotope": "39K", "quadrupole_coupling_size_MHz": 1.89, "highest_NQR_line_MHz": 1.06}, "S": {"Vzz_1e21_V_per_m2": 7.9, "asymmetry": 0.11, "isotope": "33S", "quadrupole_coupling_size_MHz": 13.3, "highest_NQR_line_MHz": 6.65}, "O1": {"Vzz_1e21_V_per_m2": 17.1, "asymmetry": 0.79, "isotope": "17O", "quadrupole_coupling_size_MHz": 10.6, "highest_NQR_line_MHz": 2.89}, "O2": {"Vzz_1e21_V_per_m2": 13.0, "asymmetry": 0.21, "isotope": "17O", "quadrupole_coupling_size_MHz": 8.03, "highest_NQR_line_MHz": 2.39}, "O3": {"Vzz_1e21_V_per_m2": 12.9, "asymmetry": 0.19, "isotope": "17O", "quadrupole_coupling_size_MHz": 7.97, "highest_NQR_line_MHz": 2.37}, "O4": {"Vzz_1e21_V_per_m2": 12.8, "asymmetry": 0.26, "isotope": "17O", "quadrupole_coupling_size_MHz": 7.89, "highest_NQR_line_MHz": 2.34}}}, "ground_state": {"method": "r²SCAN", "program": "dft", "energy_above_hull_meV_per_atom": 0, "magnetic_order": "none"}, "notes_on_the_results": {"notes": ["Where the asymmetry is near 1, Vzz's sign and axis say little."]}, "run_times": {"this_property": ["r²SCAN single point with electric field gradients (22 atoms, 135 k-points): 7 s on 16 vCPUs (AMD EPYC)."]}}